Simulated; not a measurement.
{"formula": "Y2ScZn", "space_group": "P4mm", "property": "magnetic moments under pressure", "method": {"name": "r²SCAN, from cells of slightly less and more volume with the shape and atoms relaxed, at 0 K", "program": "dft", "known_error": "In our tests of r²SCAN on three strongly magnetic metals, the net moment's fall with pressure was within 12% of the measured one in two of them, but three times too small in YFe₂, and in 29 crystals whose d ln m/d ln V was 1 or more, another meta-GGA found no magnetic order in half, and typically differed by a factor of two in the rest."}, "caution": "The crystal's structure or ground state is in some doubt; see the notes after the results.", "values": {"log_moment_slope_with_log_volume": -0.28, "hydrostatic_bulk_modulus_GPa": 51.3}, "structure": {"cell": {"a": 3.491, "c": 8.491}, "sites": [["Y", "1a", 0, 0, 0], ["Y", "1b", 0.5, 0.5, 0.3175], ["Sc", "1a", 0, 0, 0.6007], ["Zn", "1b", 0.5, 0.5, 0.7754]], "relaxed_in": "r²SCAN", "starting_structure": "a calculated one from the Alexandria database"}, "ground_state": {"method": "r²SCAN", "program": "dft", "energy_above_hull_meV_per_atom": 58, "magnetic_order": "antiferromagnetic"}, "notes_on_the_results": {"notes": ["With 2% less and more volume (steps of 0.02 in ln V), and the shape and atoms relaxed, in the same magnetic order, the pressure changes by +1.06 and −0.99 GPa, which is a bulk modulus of 51.3 GPa. Each 1% of volume changes a by 0.31% and c by 0.38%.", "The integral of the spin density's size, which is 0.43 μB per atom, changes by +0.48% when squeezed and by −0.62% when stretched, so d ln m/d ln V is −0.28.", "The remaining notes are on the crystal's structure and ground state.", "DFT often gives a metal weak moments that the real one lacks, so this one's may not be real.", "In its magnetic order, a distortion strains the crystal by up to 0.3%, which is averaged out in the structure that is given."]}, "run_times": {"this_property": ["r²SCAN relaxation in a fixed cell, 9 runs (8 atoms, 400 k-points, spin-polarised): from 26 s (1 step) to 2.1 min (3 steps) on 16 vCPUs, summing to 11 min."]}}